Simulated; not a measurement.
{"formula": "Zr2CuGa3", "space_group": "Fmmm", "property": "orbital make-up of the electronic states", "method": {"name": "r²SCAN, with Löwdin's projections of the states", "program": "our DFT code", "known_error": "In our tests on 61 crystals, our DFT code and VASP agreed within 0.05 eV on a centre and 1 point on a share nine times in ten, but another choice of orbitals often changes a share by 10 to 60% of itself, and typically moves a centre by 0.1 eV, or by 0.3 for an early metal's d and 0.7 for a metal's p."}, "notes": ["Our DFT code projects the states on free atoms' orbitals, made orthogonal by Löwdin's method, and our own script averages over energy, so counts and shares are approximate.", "A shell's centre is the mean energy of the middle 80% of its filled states, over all its element's atoms, and its marks are the means around their 10% and 90% points. Its count includes its share of the bonds, so a formally empty shell has one too.", "Energies are from the Fermi level, and states are counted down to −12 eV, or −17 for Zr 4d, Ga 4s and Ga 4p. A shell may have gaps between its marks, so its centre is a mean and needn't be a level. Weight in a distant band can pull a mark far out, and the centre too.", "Densities of states are of both spins, and are converged to about 5%, except beside narrow peaks and in dips. Those at the Fermi level are averaged over about 0.1 eV, so beside a steep edge they take in its tail.", "The rest of the states lies in shells that aren't named, such as most elements' outer s, or in no orbital, as between the atoms. Most metals' empty p shells aren't projected on, so their neighbours' counts and shares take in part of that weight."], "structure": {"cell": {"a": 6.569, "b": 8.435, "c": 14.625}, "sites": [["Zr", "8f", 0.25, 0.25, 0.25], ["Zr", "8g", 0.2494, 0, 0], ["Cu", "8i", 0, 0, 0.3335], ["Ga", "8i", 0, 0, 0.1701], ["Ga", "16m", 0, 0.2449, 0.415]], "relaxed_in": "r²SCAN", "starting_structure": "a calculated one from the Alexandria database"}, "values": {"filled_shells": {"Zr 4d": {"electrons_per_atom": 3.2, "centre_eV": -2.2, "lower_mark_eV": -6.2, "upper_mark_eV": -0.4}, "Cu 3d": {"electrons_per_atom": 9.7, "centre_eV": -3.47, "lower_mark_eV": -4.2, "upper_mark_eV": -2.4}, "Ga 4s": {"electrons_per_atom": 1.0, "centre_eV": -7.39, "lower_mark_eV": -9.7, "upper_mark_eV": -3.4}, "Ga 4p": {"electrons_per_atom": 2.4, "centre_eV": -3.33, "lower_mark_eV": -7.5, "upper_mark_eV": -1.0}}, "states_at_the_fermi_level_per_eV_per_atom": 0.34, "mean_states_per_eV_per_atom_in_ranges_from_the_fermi_level": {"−1.5 to 0 eV": 0.51, "−0.3 to 0 eV": 0.36, "0 to 0.3 eV": 0.31, "0 to 1.5 eV": 0.42}, "shares_at_the_fermi_level_percent": {"Zr 4d": 67, "Ga 4p": 20, "Cu 3d": 6, "Ga 4s": 1, "the rest": 5}, "states_at_the_fermi_level_per_eV_per_atom_of_its_element": {"Zr 4d": 0.69, "Cu 3d": 0.13, "Ga 4s": 0.01, "Ga 4p": 0.14}}, "ground_state": {"method": "r²SCAN", "program": "our DFT code", "energy_above_hull_meV_per_atom": 20, "magnetic_order": "none"}, "notes_on_the_results": {"notes": ["Within 1.5 eV of the Fermi level the density of states, per eV and atom and averaged over about 0.1 eV, is highest (0.78) at the upper end of that range. Within 1.5 eV of the Fermi level it is lowest (0.29) at +0.50 eV.", "The remaining notes are on the crystal's structure and ground state.", "The crystal lies 20 meV per atom above another structure of this formula, one from the Materials Project in space group Cm."]}, "run_times": {"this_property": ["Our DFT code, r²SCAN single point with density of states (12 atoms, 7×7×7 k-mesh, 14×14×14 k-mesh for the density of states): 81 s on 16 vCPUs (Intel Xeon)."]}}